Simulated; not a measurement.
{"reaction": "MoO2Br2 + H2 → MoO2HBr + HBr", "what": "Exchange of Br in dibromodioxomolybdenum with H2, in the gas", "about": "Each species is calculated as one uncharged molecule in vacuum, in its lowest form found, whatever its form in a real solid, liquid or vapour. Molecules are chosen to fill series, and some have never been made.", "series": ["Exchange of X in MoO2X2 with H2, in the gas", "Exchange of Br in MoO2Br2 with a co-reactant, in the gas"], "method": {"program": "The DFT code, in Gaussian basis sets, with all electrons and scalar relativity (X2C).", "structures": "Shapes, conformers and spins were searched with the learned potential OrbMol-v2. The lowest few of each spin were then relaxed in PBE0-D3(BJ), which also gave the harmonic vibrations. That used x2c-TZVPPall on C and H, and the energies' basis on other atoms.", "energies": "Single points on those structures, each with a search for lower electronic states, in x2c-TZVPPall (quadruple zeta from K on) with added diffuse functions, and with no counterpoise correction. Open shells are unrestricted, and so is a singlet where that lowers it. Each species has the spin that is lowest in ωB97M-V, which is the main method. ωB97M(2) is a double hybrid.", "CCSD(T)": "On restricted Hartree–Fock orbitals, in x2c-TZVPPall, plus MP2's change on going to x2c-QZVPPall with added diffuse functions. Hf to Hg instead have cc-pwCVTZ-PP and cc-pwCVQZ-PP, with core potentials. The valence is correlated, with any shells just under it, and the rest is frozen. It isn't extrapolated to a complete basis.", "thermal_terms": "An ideal gas at 1 bar, of rigid rotors with PBE0-D3(BJ)'s unscaled harmonic vibrations. The entropy of modes under about 100 cm⁻¹ is damped by Grimme's formula. Only one conformer counts, so entropies and free energies of floppy molecules are rough. All the methods share these terms, and the spin–orbit shift.", "charges_and_bond_orders": "Intrinsic charges and spin populations come from the DFT code's own form of intrinsic atomic orbitals, and bond orders are Wiberg–Mayer indices in similar orbitals.", "spin_orbit_coupling": "Its shift is that of self-consistent two-component PBE0, in a triple-zeta basis with spin–orbit core potentials on heavy atoms. A light degenerate radical has its first-order lowering instead, and a free F, Cl or Br atom has its hydride's shift plus that lowering (an atom's from the DFT code's built-in PBE atom)."}, "check_against_measurements": "This reaction counts as unchecked, as the check had too few cases like it. On 30 measured exchange enthalpies (nearly all the mean, per ligand, of replacing all of a centre's halides, methyls or hydrides with HF or water), ωB97M-V is off by a mean of 5 kJ/mol (11%), and passes the marks that were set beforehand.", "check_of_the_search": "Of 139 random reactions that were searched again, with 2.5 times the effort and other random starts, 0 of 263 species and 2 of 32 saddles came out over 4 kJ/mol lower. The largest fall in a barrier was 41 kJ/mol (13%). The reaction enthalpies moved by a mean of 0.1 kJ/mol (0.04%). That leaves out 1 whose repeat hadn't ended.", "products_less_reactants": {"enthalpy_at_298_K_kJ_per_mol": {"ωB97M-V": 117.8, "PBE0-D3(BJ)": 128.3, "r²SCAN-D4": 141.3, "ωB97M(2)": 133.7, "CCSD(T)": 125.9}, "agreement": "The 5 values agree on its sign. They span 24 kJ/mol, or 20% of ωB97M-V's.", "its_parts_kJ_per_mol": {"ωB97M-V electronic energy": 116.4, "spin–orbit shift": 0.2, "PBE0-D3(BJ) zero-point energy": 4.8, "heating to 298 K": -3.6}, "PBE0-D3(BJ)_entropy_at_298_K_J_per_mol_K": 35, "ωB97M-V_Gibbs_energy_at_1_bar_kJ_per_mol": {"298 K": 107, "500 K": 100, "700 K": 94}, "D3(BJ)_dispersion's_part_of_PBE0's_value_kJ_per_mol": 5.5}, "barrier": {"path": "One step, in the reactant's spin, in which one molecule of the co-reactant binds to the centre, and passes a hydrogen to the leaving ligand's donor atom. No other mechanism was searched, and one may be faster.", "search": "It's the lowest found in 16 tries with the learned potential OrbMol-v2, refined in PBE0-D3(BJ). It was followed downhill to both sides in PBE0-D3(BJ) too.", "check_against_measurements": "This kind of step is unchecked, as the check had no such case. A check on 9 measured activation energies (of β-hydride elimination from alkyls of B, Al and Ga, and of the decay of SiH4, Si2H6 and GeH4) missed its marks, as only 5 gave a saddle in PBE0. With ωB97M-V added for such saddles, 9 of the same cases give one, and ωB97M-V is off by a mean of 10 kJ/mol (6.3%), and most on Si2H6, whose saddle lies under its products. Its changes between like molecules are 83% off, and too few are clear for a verdict.", "from_the_separate_reactants_to_the_saddle_without_tunnelling": {"enthalpy_at_298_K_kJ_per_mol": {"ωB97M-V": 148.9, "PBE0-D3(BJ)": 139.3, "r²SCAN-D4": 146.3, "ωB97M(2)": 154.7, "CCSD(T)": 149.6}, "agreement": "The 5 values agree on its sign. They span 15 kJ/mol, or 10% of ωB97M-V's.", "its_parts_kJ_per_mol": {"ωB97M-V electronic energy": 149.6, "spin–orbit shift": 0.2, "PBE0-D3(BJ) zero-point energy": 6.3, "heating to 298 K": -7.2}, "PBE0-D3(BJ)_entropy_at_298_K_J_per_mol_K": -109, "ωB97M-V_Gibbs_energy_at_1_bar_kJ_per_mol": {"298 K": 181, "500 K": 205, "700 K": 229}, "D3(BJ)_dispersion's_part_of_PBE0's_value_kJ_per_mol": -4.9}, "saddle_in_PBE0-D3(BJ)": {"imaginary_wavenumber_cm⁻¹": 173, "breaking": [{"bond": "H–H", "length_Å": 1.231, "order": 0.21}, {"bond": "Mo–Br", "length_Å": 2.974, "order": 0.27}], "forming": [{"bond": "Br–H", "length_Å": 1.534, "order": 0.68}, {"bond": "Mo–H", "length_Å": 1.772, "order": 0.52}], "moving_hydrogen's_intrinsic_charge_e": 0.14, "centre's_intrinsic_charge_e": 1.46, "atoms_Å": "Mo 0.000 0.000 0.000; O -0.877 0.817 -1.155; O -0.842 0.099 1.426; Br 2.753 -0.739 0.850; Br 0.020 -2.291 -0.796; H 1.152 1.332 0.194; H 2.079 0.608 0.558"}}, "rates": {"method": "Transition-state theory for this one path, with no tunnelling or recrossing, for a free precursor molecule in 100 Pa of the co-reactant. It's capped where the step or its reverse would outrun the collisions of hard spheres 5 Å across. It's the forward rate alone, in the high-pressure limit, so a small molecule at a reactor's pressure can be far slower, and a surface far faster. The rates aren't checked against measurements, and an error of 10 kJ/mol changes one 8-fold at 300 °C. The methods share their entropies, whose error can be tenfold too, and isn't in the spread.", "200 °C": {"log10_of_the_rate_per_s": {"ωB97M-V": -12.3, "PBE0-D3(BJ)": -11.2, "r²SCAN-D4": -12.0, "ωB97M(2)": -12.9, "CCSD(T)": -12.3}, "spread_across_methods_in_powers_of_ten": 1.7, "in_ωB97M-V": {"set_by": "the saddle", "ΔH_kJ_per_mol": 146, "log10_of_the_prefactor_of_exp(−ΔH/RT)_per_s": 3.9}}, "300 °C": {"log10_of_the_rate_per_s": {"ωB97M-V": -9.4, "PBE0-D3(BJ)": -8.5, "r²SCAN-D4": -9.1, "ωB97M(2)": -9.9, "CCSD(T)": -9.5}, "spread_across_methods_in_powers_of_ten": 1.4, "in_ωB97M-V": {"set_by": "the saddle", "ΔH_kJ_per_mol": 146, "log10_of_the_prefactor_of_exp(−ΔH/RT)_per_s": 3.9}}, "400 °C": {"log10_of_the_rate_per_s": {"ωB97M-V": -7.4, "PBE0-D3(BJ)": -6.6, "r²SCAN-D4": -7.2, "ωB97M(2)": -7.8, "CCSD(T)": -7.4}, "spread_across_methods_in_powers_of_ten": 1.2, "in_ωB97M-V": {"set_by": "the saddle", "ΔH_kJ_per_mol": 145, "log10_of_the_prefactor_of_exp(−ΔH/RT)_per_s": 3.9}}}, "species": [{"species": "MoO2Br2", "name": "dibromodioxomolybdenum", "formula": "Br2MoO2", "spin": "singlet", "starts_relaxed": {"by the learned potential": 16, "by DFT, until clearly higher": 3}, "in_PBE0-D3(BJ)": {"bonds_to_the_centre": [{"ligand": "O", "count": 2, "distances_Å": {"Mo–O": 1.66}, "bond_order": 1.88, "relaxed_force_constant_N_per_m": 871, "ligand's_intrinsic_charge_e": -0.46}, {"ligand": "Br", "count": 2, "distances_Å": {"Mo–Br": 2.392}, "bond_order": 0.88, "relaxed_force_constant_N_per_m": 239, "ligand's_intrinsic_charge_e": -0.29}], "angles_degrees": {"Br–Mo–Br": [112], "Br–Mo–O": [109, 110], "O–Mo–O": [107]}, "centre's_charge_e": {"intrinsic": 1.49, "Bader": 2.37}, "dipole_moment_D": 1.44, "highest_filled_level_eV": -9.21, "orbital_gap_eV": 5.38, "zero_point_energy_kJ_per_mol": 22.5, "entropy_at_298_K_J_per_mol_K": 359, "strongest_harmonic_infrared_bands_[cm⁻¹,km/mol]": [[265, 7], [360, 82], [393, 6], [1031, 167], [1069, 133]], "atoms_Å": "Mo 0.000 0.000 0.000; O -0.206 1.247 -1.077; O -0.878 0.382 1.357; Br 2.315 -0.191 0.568; Br -0.840 -2.025 -0.954"}}, {"species": "H2", "name": "hydrogen", "formula": "H2", "smiles": "[H][H]", "spin": "singlet"}, {"species": "MoO2HBr", "name": "bromohydridodioxomolybdenum", "formula": "HBrMoO2", "spin": "singlet", "starts_relaxed": {"by the learned potential": 16, "by DFT, until clearly higher": 3}, "in_PBE0-D3(BJ)": {"bonds_to_the_centre": [{"ligand": "O", "count": 2, "distances_Å": {"Mo–O": 1.662}, "bond_order": 1.9, "relaxed_force_constant_N_per_m": 871, "ligand's_intrinsic_charge_e": -0.47}, {"ligand": "H", "count": 1, "distances_Å": {"Mo–H": 1.707}, "bond_order": 0.77, "relaxed_force_constant_N_per_m": 221, "ligand's_intrinsic_charge_e": -0.22}, {"ligand": "Br", "count": 1, "distances_Å": {"Mo–Br": 2.391}, "bond_order": 0.88, "relaxed_force_constant_N_per_m": 238, "ligand's_intrinsic_charge_e": -0.31}], "angles_degrees": {"Br–Mo–H": [111], "Br–Mo–O": [114], "H–Mo–O": [104], "O–Mo–O": [109]}, "centre's_charge_e": {"intrinsic": 1.47, "Bader": 2.32}, "dipole_moment_D": 1.68, "highest_filled_level_eV": -9.42, "orbital_gap_eV": 5.58, "zero_point_energy_kJ_per_mol": 37.7, "entropy_at_298_K_J_per_mol_K": 326, "strongest_harmonic_infrared_bands_[cm⁻¹,km/mol]": [[278, 20], [603, 16], [1035, 196], [1074, 119], [1952, 88]], "atoms_Å": "Mo 0.000 0.000 0.000; O 0.585 -1.552 0.099; O 0.242 0.559 -1.546; H 1.074 0.919 0.957; Br -2.246 0.248 0.781"}}, {"species": "HBr", "name": "hydrogen bromide", "formula": "HBr", "smiles": "Br", "spin": "singlet"}], "run_times": ["search over shapes, conformers and spins, with the learned potential OrbMol-v2, 4 runs (2 to 5 atoms): 10 to 44 s each on 4 vCPUs (AMD EPYC).", "PBE0-D3(BJ) relaxations and vibrations, in the DFT code, 4 runs (2 to 5 atoms): 3 to 468 s each on 4 vCPUs (AMD EPYC).", "single points in four functionals, with PBE0's charges and bond orders, in the DFT code, 5 runs (2 to 7 atoms): 10 to 89 s each on 4 vCPUs (AMD EPYC).", "PBE0 single points without and with spin–orbit coupling, in the DFT code, 5 runs (2 to 7 atoms): 3 to 11 s each on 4 vCPUs (AMD EPYC).", "CCSD(T) in a triple-zeta basis, and MP2 in a quadruple-zeta one, in the DFT code, 2 runs (5 to 7 atoms): 27 to 49 s each on 16 vCPUs (AMD EPYC).", "CCSD(T) in a triple-zeta basis, and MP2 in a quadruple-zeta one, in the DFT code, 2 runs (2 atoms): 3 s each on 4 vCPUs (AMD EPYC).", "CCSD(T) in a triple-zeta basis, and MP2 in a quadruple-zeta one, in the DFT code (5 atoms): 20 s on 8 vCPUs (AMD EPYC).", "search for the saddle point, with the learned potential OrbMol-v2 (7 atoms): 62 s on 4 vCPUs (AMD EPYC).", "PBE0-D3(BJ) saddle search and vibrations, in the DFT code (7 atoms): 537 s on 4 vCPUs (AMD EPYC)."]}